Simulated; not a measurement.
{"formula": "La3AuSiS7", "space_group": "P6_3", "property": "refractive index and optical absorption", "method": {"name": "r²SCAN by independent particles, moved to HSE06's gap, without excitons, local fields, phonons or spin–orbit coupling", "program": "dft", "known_error": "In our tests on 54 crystals with direct gaps over 1.2 eV, it missed the refractive index measured below the gap by 3% on average, while Abbe numbers were about a quarter too high, and absorption near the edge was often only half the measured."}, "notes": ["If p, d or f levels of Au form a band edge, spin–orbit coupling mixes them, which can brighten a weak or forbidden transition, though not one that parity forbids, and can shrink the spread between polarisations. r²SCAN misplaces the f levels of La, so the transitions from or to them are unreliable.", "The onsets share the error of HSE06's gap. In our tests on 150 semiconductors to which it gave 1 to 4 eV, HSE06 missed the measured gap by 0.3 eV on average, and was up to about 1 eV too narrow in ionic ones.", "The remaining notes are on the crystal's structure and ground state.", "The gap in r²SCAN is typically 20 to 30% too narrow, by our tests.", "With spin–orbit coupling a gap in r²SCAN is usually too narrow, so it needn't be nearer the real one than the gap without."], "caution": "Some of these results are doubtful; see the notes after them.", "values": {"refractive_index_at_long_wavelengths": 2.57, "electronic_permittivity": 6.61, "refractive_index_at_589_nm": 2.74, "refractive_index_at_589_nm_by_polarisation": {"across c": 2.76, "along c": 2.7}, "birefringence_at_long_wavelengths": 0.056, "birefringence_at_589_nm": 0.057, "abbe_number": null, "onset_of_direct_absorption_at_1_per_μm_eV": 3.09, "onset_above_band_gap_eV": 0.49, "onset_of_direct_absorption_at_10_per_μm_eV": 3.44, "direct_absorption_at_589_nm_per_μm": 0, "efficiency_of_an_ideal_solar_cell_0.5_μm_thick_by_direct_absorption_percent": 4.8}, "structure": {"cell": {"a": 10.446, "c": 5.874}, "sites": [["La", "6c", 0.1219, 0.3585, 0], ["Au", "2a", 0, 0, 0.0223], ["Si", "2b", "1/3", "2/3", 0.4115], ["S", "2b", "1/3", "2/3", 0.7702], ["S", "6c", 0.0879, 0.2636, 0.512], ["S", "6c", 0.1183, 0.5915, 0.2712]], "relaxed_in": "r²SCAN", "starting_structure": "a guess, made by putting other elements into another crystal's structure, and relaxing or resizing it with learned potentials"}, "ground_state": {"method": "r²SCAN", "program": "dft", "energy_above_hull_meV_per_atom": 0, "magnetic_order": "none"}, "notes_on_the_results": {"notes": ["Every transition is moved up by 0.60 eV, which makes the least direct gap 2.59 eV, as in HSE06. That is also its band gap.", "The transition across r²SCAN's least direct gap, at K, is forbidden or nearly so: its Kane energy 2|p|²/m is under 0.01 eV. The first transition at that point whose mean Kane energy is 1 eV or more lies 0.93 eV higher.", "Direct absorption that is under 1 per μm, but can still matter in a thick piece, begins at the least direct gap of 2.59 eV.", "Some polarisation reaches 1 per μm at 3.07 eV, and at 3.18 eV all of them do, a spread of 0.12 eV. By axis, it is first reached at 3.07 eV across c and 3.18 eV along c.", "Up to 10 eV, the mean ε₂, smoothed, has peaks of 7.3 at 4.2 eV, 8.8 at 4.9 eV and 9.3 at 6.2 eV.", "The mean index rises by 0.1519 from 656 to 486 nm, for an Abbe number of 11.4, which doesn't count, since the crystal absorbs at or near those wavelengths.", "Sunlight (AM1.5G) offers 5.1 mA/cm² above the band gap of 2.59 eV, of which a film 500 nm thick on a mirror, with no reflection at its front, absorbs 2.3. With only the radiative loss of a perfect absorber with that gap, a film's efficiency would be 4.8%.", "Spin–orbit coupling, which is left out, narrows the least direct gap by 0.12 eV, and may move the onsets by as much."]}, "run_times": {"this_property": ["HSE06 single point with band energies (24 atoms, 36 k-points, bands at 2 k-points): 58 s on 32 vCPUs (AMD EPYC).", "r²SCAN single point with independent-particle optics, 2 runs (24 atoms, 45 k-points): 81 s (1 k-point for the optics, 113 empty bands) and 24 min (175 empty bands) on 4 vCPUs (AMD EPYC).", "Together these used 2.2 vCPU-hours."]}}